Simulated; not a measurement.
{"formula": "CaSO4", "space_group": "P2_1/c", "property": "spin–orbit splittings at the band edges", "method": {"name": "r²SCAN with spin–orbit coupling", "program": "dft", "known_error": "In our tests on 11 semiconductors with no atom heavier than tellurium, r²SCAN's split-off energies were typically 5% under the measured ones (in Carrier and Wei, arXiv:cond-mat/0403409), while its gaps are usually too narrow, and its spin splittings have had only one test against measurement (Sakano et al., arXiv:1205.3005)."}, "notes": ["The bands, and so the gap, were made self-consistent with spin–orbit coupling, with no atom moved.", "The crystal has an inversion, which with time reversal keeps every level twofold, so no band's spins are split.", "The remaining notes are on the crystal's structure and ground state.", "A real form can lie above another if it is made at high pressure or temperature. DFT can also misrank two forms, as r²SCAN puts rutile above anatase, and hcp Co above bcc.", "The gap in r²SCAN is typically 20 to 30% too narrow, by our tests."], "structure": {"cell": {"a": 6.357, "b": 6.893, "c": 8.092, "beta": 126.53}, "sites": [["Ca", "4e", 0.1847, 0.1555, 0.2809], ["S", "4e", 0.3104, 0.662, 0.1965], ["O", "4e", 0.1306, 0.6678, 0.6205], ["O", "4e", 0.1944, 0.5096, 0.2481], ["O", "4e", 0.3329, 0.6011, 0.0324], ["O", "4e", 0.4214, 0.2096, 0.1253]], "relaxed_in": "r²SCAN", "starting_structure": "a calculated one from the Materials Project"}, "values": {"r²SCAN_gap_without_the_coupling_eV": 7.04, "r²SCAN_gap_with_the_coupling_eV": 7.04, "valence_top_at": "Γ", "conduction_bottom_at": "Γ", "valence_spin_splitting_meV": 0, "valence_spin_splitting_coefficient_α_eV_Å": 0, "conduction_spin_splitting_meV": 0, "conduction_spin_splitting_coefficient_α_eV_Å": 0}, "ground_state": {"method": "r²SCAN", "program": "dft", "energy_above_hull_meV_per_atom": 14, "magnetic_order": "none"}, "notes_on_the_results": {"notes": ["Without the coupling, neither edge is a threefold level that lies clear of the other bands, so no split-off energy is given.", "The remaining notes are on the crystal's structure and ground state.", "The crystal lies 14 meV per atom above another structure of this formula, a measured one (COD 9017811) in space group Cmcm."]}, "run_times": {"this_property": ["r²SCAN+SOC single point with band energies (24 atoms, 36 k-points, with a search for the band edges over many further k-points): 28 s on 16 vCPUs (AMD EPYC)."]}}